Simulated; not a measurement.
{"formula": "C21H14N2O2", "space_group": "P-1", "property": "spin–orbit splittings at the band edges", "method": {"name": "r²SCAN with spin–orbit coupling", "program": "dft", "known_error": "In our tests on 11 semiconductors with no atom heavier than tellurium, r²SCAN's split-off energies were typically 5% under the measured ones (in Carrier and Wei, arXiv:cond-mat/0403409), while its gaps are usually too narrow, and its spin splittings have had only one test against measurement (Sakano et al., arXiv:1205.3005)."}, "notes": ["The bands, and so the gap, were made self-consistent with spin–orbit coupling, with no atom moved.", "The crystal has an inversion, which with time reversal keeps every level twofold, so no band's spins are split.", "Coordinates of k are in the reciprocal axes of the conventional cell."], "caution": "The crystal's structure or ground state is in some doubt; see the notes after the results.", "structure": {"cell": {"a": 8.212, "b": 8.629, "c": 11.226, "alpha": 76.77, "beta": 83.88, "gamma": 75.1}, "sites": [["C", "2i", -0.0045, 0.2876, 0.0636], ["C", "2i", 0.0427, 0.7202, 0.8115], ["C", "2i", 0.0783, 0.2906, 0.2603], ["C", "2i", 0.1525, 0.3047, 0.0099], ["C", "2i", 0.1665, 0.7045, 0.4155], ["C", "2i", 0.1844, 0.862, 0.384], ["C", "2i", 0.2225, 0.4349, 0.5516], ["C", "2i", 0.2356, 0.3152, 0.208], ["C", "2i", 0.2493, 0.5923, 0.5168], ["C", "2i", 0.2719, 0.3193, 0.082], ["C", "2i", 0.2872, 0.9134, 0.4529], ["C", "2i", 0.2708, 0.1609, 0.682], ["C", "2i", 0.3004, 0.3208, 0.6502], ["C", "2i", 0.3603, 0.6412, 0.5842], ["C", "2i", 0.3738, 0.8066, 0.5487], ["C", "2i", 0.3551, 0.0446, 0.7734], ["C", "2i", 0.4171, 0.3638, 0.7165], ["C", "2i", 0.4338, 0.4407, 0.2471], ["C", "2i", 0.4458, 0.525, 0.6833], ["C", "2i", 0.4943, 0.763, 0.1918], ["C", "2i", 0.475, 0.0837, 0.8355], ["H", "2i", 0.0522, 0.2826, 0.3578], ["H", "2i", 0.0907, 0.6616, 0.3626], ["H", "2i", 0.1221, 0.9465, 0.3059], ["H", "2i", 0.1654, 0.7344, 0.7725], ["H", "2i", 0.1403, 0.3996, 0.4987], ["H", "2i", 0.178, 0.3085, 0.9129], ["H", "2i", 0.1816, 0.133, 0.6304], ["H", "2i", 0.3011, 0.0387, 0.428], ["H", "2i", 0.3332, 0.9224, 0.7978], ["H", "2i", 0.3952, 0.3318, 0.0419], ["H", "2i", 0.3971, 0.7427, 0.1438], ["H", "2i", 0.4088, 0.5219, 0.1575], ["H", "2i", 0.4548, 0.8479, 0.5978], ["H", "2i", 0.4533, 1.0103, 0.0952], ["O", "2i", 0.0959, 0.724, 0.1205], ["O", "2i", 0.2777, 0.7118, 0.9659], ["N", "2i", 0.1332, 0.7175, 0.0124], ["N", "2i", 0.3484, 0.3307, 0.2852]], "relaxed_in": "r²SCAN+rVV10", "starting_structure": "a measured one from the Crystallography Open Database"}, "values": {"r²SCAN_gap_without_the_coupling_eV": 1.31, "r²SCAN_gap_with_the_coupling_eV": 1.31, "valence_top_at": "zone-boundary point k = (0.5, 0.5, 0)", "conduction_bottom_at": "zone-boundary point k = (0.5, 0.5, 0.5)", "valence_spin_splitting_meV": 0, "valence_spin_splitting_coefficient_α_eV_Å": 0, "conduction_spin_splitting_meV": 0, "conduction_spin_splitting_coefficient_α_eV_Å": 0}, "ground_state": {"method": "r²SCAN+rVV10", "program": "dft", "energy_above_hull_meV_per_atom": 289, "magnetic_order": "none"}, "notes_on_the_results": {"notes": ["Without the coupling, neither edge is a threefold level that lies clear of the other bands, so no split-off energy is given.", "The remaining notes are on the crystal's structure and ground state.", "Its volume ends 7% smaller than in the measured structure from which it began. The calculation leaves out thermal and zero-point expansion.", "In our tests on crystals of molecules, so narrow a gap in r²SCAN+rVV10 was typically 25 to 40% narrower than HSE06's, which may itself be too narrow."]}, "run_times": {"this_property": ["r²SCAN single point, 2 runs (78 atoms): 8 s (18 k-points) and 17 s (60 k-points) on 16 vCPUs (AMD EPYC).", "r²SCAN single point with band energies, 3 runs (78 atoms, 18 k-points): from 14 s (bands at 30 k-points) to 35 s (bands at 95 k-points) on 16 vCPUs (AMD EPYC), summing to 74 s.", "r²SCAN+SOC single point with band energies (78 atoms, 18 k-points, with a search for the band edges over many further k-points): 38 s on 16 vCPUs (AMD EPYC).", "Together these used 37 vCPU-minutes."]}}